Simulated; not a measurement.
{"series": "SiI2OC(CH3)(CHC(CH3)(O))*, on the clean faces of conductors", "what_changes": "the face", "about": "These values are gathered from the members' own records, and the series may have further members that aren't given here. A pair of members is compared in the methods that have both. The methods disagree on it if two put it in opposite orders, each by more than any stated margin, and it's otherwise too close to tell if one is within that margin. Signs are counted likewise. A percentage is null where the mean size is within the margin. Agreement between methods doesn't show that they're right.", "quantities": [{"quantity": "the energy of 5 CH4(g) + 2 H2O(g) + SiH4(g) + 2 HI(g) → SiI2OC(CH3)(CHC(CH3)(O))* + 11.5 H2(g), in eV", "methods_and_checks": ["Plane-wave PAW DFT. rev-vdW-DF2 made the structures and vibrations, from starts that learned potentials proposed, and r²SCAN+rVV10, optB88-vdW and RPBE are single points on those structures. optB88-vdW is close kin to rev-vdW-DF2, so their agreement shows little, and RPBE has no dispersion, so it binds large fragments too weakly. A star marks what is adsorbed. Each fragment is alone in its cell on a clean face, where a film that grows is crowded and rough. Energies are electronic, with no zero-point energy unless they say so. Against 9 binding energies of H, O and small molecules on Ru, Rh and Ir, derived from measurements, the mean absolute error was 0.33 eV (29% of the mean size) in rev-vdW-DF2, 0.49 (43%) in r²SCAN+rVV10, 0.33 (29%) in optB88-vdW and 0.29 (25%) in RPBE. In rev-vdW-DF2, all of them were too strong. RPBE's error is mostly that of NH₃ and two alkanes, which it binds too weakly or not at all. In rev-vdW-DF2, 7 differences between them of over 0.2 eV (0.61 on average) were 25% off, and 100% had the right sign. So rev-vdW-DF2 missed our pass mark (0.2 eV and 25%, with differences under 50% off and 85% right in sign). Trends between faces are barely tested. No measured case had a halogen, a precursor or a large ligand, or was on Mo or a compound."], "members": [{"member": "CoSi(100)", "note": "In DFT 2 of its 4 starts didn't stay whole, and the lowest of those became SiIOC(CH3)(CHC(CH3)(O))* + I*, so this minimum may be a high and short-lived one, whose energy is no guide to how strongly the face binds it.", "rev-vdW-DF2": 0.1, "r²SCAN+rVV10": 0.47, "optB88-vdW": -0.07, "RPBE": 3.66}, {"member": "CoSi₂(110)", "rev-vdW-DF2": 0.76, "r²SCAN+rVV10": 1.0, "optB88-vdW": 0.59, "RPBE": 4.21}, {"member": "CoSi₂(111)", "rev-vdW-DF2": 1.27, "r²SCAN+rVV10": 1.44, "optB88-vdW": 1.19, "RPBE": 4.69}, {"member": "CsCl-type RuSi(110)", "rev-vdW-DF2": 0.95, "r²SCAN+rVV10": 1.41, "optB88-vdW": 0.82, "RPBE": 4.42}, {"member": "IrSi(011)", "rev-vdW-DF2": -0.01, "r²SCAN+rVV10": 0.2, "optB88-vdW": -0.22, "RPBE": 3.55}, {"member": "MnP-type RhSi(011)", "rev-vdW-DF2": 0.07, "r²SCAN+rVV10": 0.39, "optB88-vdW": -0.1, "RPBE": 3.77}, {"member": "NiSi(010)", "rev-vdW-DF2": 0.12, "r²SCAN+rVV10": 0.36, "optB88-vdW": -0.05, "RPBE": 3.32}, {"member": "NiSi(111)", "note": "In DFT 2 of its 4 starts didn't stay whole, and the lowest of those became cyclo[C(CH3)CHC(CH3)OSiIO]* + I*, so this minimum may be a high and short-lived one, whose energy is no guide to how strongly the face binds it.", "rev-vdW-DF2": 0.55, "r²SCAN+rVV10": 0.8, "optB88-vdW": 0.3, "RPBE": 3.86}, {"member": "NiSi₂(111)", "rev-vdW-DF2": 1.21, "r²SCAN+rVV10": 1.57, "optB88-vdW": 0.86, "RPBE": 4.3}, {"member": "PtSi(011)", "rev-vdW-DF2": 0.23, "r²SCAN+rVV10": 0.38, "optB88-vdW": 0.01, "RPBE": 3.41}, {"member": "ScSi(010)", "rev-vdW-DF2": -0.99, "r²SCAN+rVV10": -0.38, "optB88-vdW": -1.49, "RPBE": 2.4}], "agreement": {"margin": 0.05, "all methods but RPBE": {"on_each_member's_sign": {"agree": 6, "disagree": 3, "too_close_to_tell": 2}, "on_each_pair's_order": {"agree": 46, "disagree": 2, "too_close_to_tell": 7}}, "all methods": {"on_each_member's_sign": {"agree": 5, "disagree": 4, "too_close_to_tell": 2}, "on_each_pair's_order": {"agree": 44, "disagree": 7, "too_close_to_tell": 4}}, "r²SCAN+rVV10 against rev-vdW-DF2": {"on_each_member's_sign": {"agree": 10, "disagree": 0, "too_close_to_tell": 1}, "on_each_pair's_order": {"agree": 47, "disagree": 2, "too_close_to_tell": 6}, "mean_difference": 0.307, "mean_absolute_difference_as_percent_of_the_mean_size": 54.0, "mean_absolute_difference_in_changes_between_members_as_percent_of_their_mean_size": 20.7}, "optB88-vdW against rev-vdW-DF2": {"on_each_member's_sign": {"agree": 6, "disagree": 2, "too_close_to_tell": 3}, "on_each_pair's_order": {"agree": 51, "disagree": 0, "too_close_to_tell": 4}, "mean_difference": -0.22, "mean_absolute_difference_as_percent_of_the_mean_size": 38.7, "mean_absolute_difference_in_changes_between_members_as_percent_of_their_mean_size": 16.3}, "RPBE against rev-vdW-DF2": {"on_each_member's_sign": {"agree": 9, "disagree": 1, "too_close_to_tell": 1}, "on_each_pair's_order": {"agree": 47, "disagree": 5, "too_close_to_tell": 3}, "mean_difference": 3.39, "mean_absolute_difference_as_percent_of_the_mean_size": 596.3, "mean_absolute_difference_in_changes_between_members_as_percent_of_their_mean_size": 29.3}}}]}